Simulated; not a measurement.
{"material": "amorphous Al₃₆B₂₅Si₂₂Ge₁₇ oxide", "family": "silicate glasses and oxynitrides", "design": {"base": "Al", "second": "B", "second_percent": 25, "third": "Si", "third_percent": 22, "fourth": "Ge", "fourth_percent": 17, "nitrogen": 0}, "nominal_atomic_percent": {"Al": 13.36, "B": 9.28, "Ge": 6.31, "O": 62.89, "Si": 8.16}, "method": "One cell of this glass, which learned potentials quenched from the melt and DFT then relaxed. One cell's values scatter about the glass's. Springs kept the hot anions from pairing. So fast a quench leaves more disorder than a real glass has, and the composition may really crystallise or unmix. VASP then calculated the cells in r²SCAN+rVV10 at one k-point, without spin. A cell counts as relaxed if no force is over 0.15 eV/Å. A learned potential proposes how the ions follow a strain or a field, and directions in which it slides are pinned. That can leave one cell's modulus a fifth too high. The moduli are Voigt's averages, an upper bound. Neighbours are counted within 1.32 times the cation's usual distance to its three nearest anions, and their means are over the cations. The mean bond length averages each kind of bond's median. The formation energy is from the elements' crystals and molecules, whose runs had their own cutoff and k-meshes, with no correction. The electrons' responses are plain r²SCAN's. The spectrum is of independent electrons on a finer mesh, with the empty bands raised by HSE06's shift. Tauc's line is fitted where α is 30,000 to 200,000 per cm, and no gap is given where it ends well below the cells' lowest transitions. The index is at 633 nm, from ε∞ in a finite field, with that spectrum's dispersion.", "check_against_measurements": {"summary": "Against measurements on dense films and bulk glasses of oxides and oxynitrides, this method's mean error, and its root-mean-square error in a change, were: density 1% low and 5% (45 cases); Young's modulus 18% low and 21% (29 cases); index 1% high and 3% (34 cases); dielectric constant κ 3% low and 37% (76 cases); Tauc gap 13% low and 23% (31 cases, and 1 with no value). Over amorphous materials of all sorts, they were 1% high and 2% for 50 bond lengths, and 1% high and 13% for 53 coordination numbers. No formation energy or thermal conductivity was compared.", "properties": {"density": {"bar": "met", "least_change_taken_as_resolved": "12%"}, "Young's modulus": {"bar": "missed, with an error in a change of 21% (23% among films), against a bar of 11% and 64% for predicting no change", "least_change_taken_as_resolved": "26%"}, "refractive index": {"bar": "missed, with an error in a change of 4.1% among films, against a bar of 3.5% and 19% for predicting no change", "least_change_taken_as_resolved": "7%"}, "dielectric constant κ": {"bar": "missed, with an error in a change of 37% (45% among films), against a bar of 15% and 90% for predicting no change", "least_change_taken_as_resolved": "57%"}, "Tauc gap": {"bar": "missed, with an error in a change of 23%, against a bar of 9% and 39% for predicting no change", "least_change_taken_as_resolved": "26%"}, "mean bond length": {"bar": "missed, with an error in a change of 2.7% among films, against a bar of 2% and 22% for predicting no change", "least_change_taken_as_resolved": "4%"}, "mean coordination number": {"bar": "missed, with an error in a change of 13% (15% among films), against a bar of 10% and 69% for predicting no change", "least_change_taken_as_resolved": "17%"}}}, "atoms_in_the_cell": {"Al": 13, "B": 9, "Ge": 6, "O": 61, "Si": 8}, "density_g_per_cm3": 2.53, "youngs_modulus_gpa": 53.314, "mean_coordination": 3.806, "mean_bond_length_angstrom": 1.66, "formation_energy_ev_per_atom": -2.659, "static_dielectric_constant": 4.695, "refractive_index": 1.522, "tauc_gap_ev": 5.328, "bulk_modulus_gpa": 39.008, "shear_modulus_gpa": 20.953, "electronic_dielectric_constant": 2.286, "hse06_gap_between_levels_at_gamma_ev": 5.246, "failures": [], "structure_from_the_learned_potential": {"cubic_cell_side_angstrom": 11.157, "positions_angstrom": {"Al": [[8.06, 8.204, 1.891], [8.85, 8.692, 4.98], [3.167, 5.85, 2.577], [6.436, 1.391, 7.423], [2.012, 2.593, 10.03], [3.409, 3.963, 6.12], [10.313, 4.955, 2.846], [8.756, 6.618, 10.518], [7.431, 6.206, 3.431], [5.604, 3.731, 2.393], [5.879, 5.9, 0.759], [9.425, 0.274, 3.442], [1.093, 10.447, 2.644]], "B": [[6.084, 5.971, 9.543], [3.96, 8.518, 6.666], [6.834, 10.757, 1.958], [10.153, 2.003, 5.491], [1.427, 4.29, 7.853], [6.134, 8.381, 5.367], [8.134, 4.728, 1.197], [3.66, 4.808, 10.308], [5.474, 11.097, 8.875]], "Ge": [[1.369, 8.888, 7.51], [0.348, 2.109, 1.791], [2.373, 7.199, 0.046], [6.42, 1.158, 4.183], [6.585, 4.569, 7.092], [4.152, 0.549, 2.418]], "O": [[6.75, 0.324, 8.808], [4.988, 5.452, 10.264], [2.51, 0.472, 6.442], [4.575, 5.139, 1.717], [0.151, 1.364, 5.845], [6.906, 1.143, 5.808], [6.389, 5.861, 8.251], [4.836, 8.657, 5.644], [4.808, 0.423, 4.055], [3.7, 2.734, 7.233], [6.728, 6.983, 1.898], [7.541, 0.195, 3.06], [6.527, 2.578, 3.265], [4.757, 0.55, 7.779], [11.051, 6.368, 2.175], [1.061, 3.693, 8.892], [10.803, 0.499, 2.221], [6.098, 4.994, 3.72], [6.797, 4.315, 1.074], [5.009, 4.956, 6.139], [9.415, 1.7, 4.413], [2.721, 10.892, 1.951], [4.037, 2.45, 2.218], [6.292, 7.018, 4.892], [9.789, 3.048, 6.322], [3.708, 6.195, 4.223], [7.882, 4.927, 5.999], [7.171, 9.172, 5.377], [6.88, 6.614, 10.47], [7.461, 9.722, 1.406], [1.574, 2.004, 3.089], [10.118, 5.029, 4.568], [1.332, 10.584, 4.336], [10.451, 3.4, 2.093], [3.405, 3.386, 4.527], [2.593, 5.635, 10.423], [2.641, 8.446, 6.371], [9.676, 9.973, 4.237], [0.44, 7.509, 7.944], [0.675, 7.532, 11.023], [0.396, 10.115, 6.797], [3.536, 3.503, 10.242], [9.347, 7.742, 0.709], [10.214, 5.437, 7.194], [8.513, 7.626, 3.529], [1.994, 4.797, 6.825], [6.555, 3.067, 7.856], [3.712, 8.121, 10.547], [5.62, 0.077, 1.531], [4.805, 10.291, 9.726], [2.25, 9.514, 8.904], [2.738, 7.25, 1.721], [8.861, 5.047, 0.122], [2.454, 1.254, 9.023], [8.52, 5.079, 2.489], [9.234, 7.065, 8.965], [1.1, 2.134, 0.25], [9.446, 7.817, 6.353], [4.446, 8.427, 7.961], [0.3, 9.042, 1.977], [2.133, 4.465, 2.519]], "Si": [[5.15, 5.84, 4.724], [10.07, 7.026, 7.592], [2.73, 3.105, 3.107], [3.228, 1.259, 7.641], [9.541, 4.6, 5.983], [1.079, 0.043, 5.766], [10.998, 7.69, 1.285], [3.77, 9.115, 9.288]]}}, "structure_relaxed_by_dft": {"cubic_cell_side_angstrom": 11.101, "positions_angstrom": {"Al": [[8.012, 8.164, 1.884], [8.836, 8.642, 4.959], [3.107, 5.851, 2.578], [6.434, 1.377, 7.401], [1.998, 2.569, 9.961], [3.368, 3.966, 6.096], [10.267, 4.916, 2.833], [8.7, 6.587, 10.463], [7.387, 6.175, 3.433], [5.543, 3.722, 2.374], [5.821, 5.896, 0.761], [9.38, 0.265, 3.412], [1.085, 10.381, 2.614]], "B": [[6.053, 5.959, 9.49], [3.948, 8.488, 6.634], [6.804, 10.718, 1.918], [10.107, 1.976, 5.465], [1.363, 4.296, 7.81], [6.12, 8.366, 5.346], [8.084, 4.697, 1.197], [3.639, 4.774, 10.246], [5.485, 11.041, 8.863]], "Ge": [[1.367, 8.834, 7.489], [0.338, 2.092, 1.774], [2.355, 7.162, 0.038], [6.391, 1.158, 4.156], [6.558, 4.55, 7.048], [4.122, 0.559, 2.381]], "O": [[6.767, 0.313, 8.782], [4.958, 5.429, 10.198], [2.535, 0.428, 6.401], [4.507, 5.136, 1.706], [0.179, 1.355, 5.804], [6.885, 1.136, 5.78], [6.377, 5.848, 8.201], [4.824, 8.658, 5.617], [4.776, 0.415, 4.021], [3.663, 2.728, 7.193], [6.678, 6.957, 1.909], [7.513, 0.205, 3.025], [6.486, 2.58, 3.238], [4.764, 0.566, 7.764], [10.998, 6.324, 2.155], [1.035, 3.67, 8.847], [10.743, 0.479, 2.194], [6.034, 4.974, 3.701], [6.735, 4.308, 1.071], [4.97, 4.947, 6.124], [9.376, 1.691, 4.374], [2.692, 10.845, 1.9], [3.995, 2.457, 2.19], [6.261, 6.992, 4.882], [9.716, 2.994, 6.321], [3.658, 6.2, 4.218], [7.856, 4.908, 5.943], [7.169, 9.142, 5.361], [6.839, 6.608, 10.424], [7.43, 9.677, 1.373], [1.544, 1.996, 3.096], [10.133, 4.953, 4.558], [1.353, 10.5, 4.301], [10.366, 3.376, 2.044], [3.406, 3.383, 4.503], [2.562, 5.596, 10.363], [2.628, 8.386, 6.343], [9.658, 9.928, 4.228], [0.463, 7.434, 7.911], [0.655, 7.49, 10.937], [0.394, 10.062, 6.773], [3.523, 3.466, 10.18], [9.287, 7.697, 0.703], [10.182, 5.363, 7.189], [8.478, 7.589, 3.515], [1.952, 4.792, 6.786], [6.529, 3.055, 7.827], [3.732, 8.048, 10.503], [5.593, 0.103, 1.489], [4.799, 10.24, 9.705], [2.245, 9.451, 8.892], [2.69, 7.255, 1.72], [8.813, 5.021, 0.122], [2.435, 1.22, 8.972], [8.472, 5.049, 2.496], [9.179, 7.028, 8.915], [1.116, 2.104, 0.252], [9.423, 7.731, 6.303], [4.443, 8.389, 7.925], [0.273, 8.997, 1.957], [2.074, 4.463, 2.53]], "Si": [[5.101, 5.83, 4.707], [10.034, 6.963, 7.56], [2.695, 3.104, 3.098], [3.227, 1.241, 7.6], [9.51, 4.547, 5.958], [1.094, 0.024, 5.728], [10.93, 7.643, 1.264], [3.775, 9.063, 9.261]]}}, "run_times": ["melt and quench on the learned potential PET-MAD-S 1.6 (with VASP's single points, to correct its pressure), 6 runs (97 to 100 atoms): 8,105 to 9,355 s each on 4 vCPUs (AMD EPYC).", "r²SCAN+rVV10 relaxation in VASP, 6 runs (97 to 100 atoms): 377 to 807 s each on 16 vCPUs (AMD EPYC, Intel Xeon).", "r²SCAN response to a field in VASP, 4 runs (97 to 100 atoms): 1,499 to 1,946 s each on 16 vCPUs (AMD EPYC).", "r²SCAN response to a field in VASP (again, by damped steps, as the Born charges had missed their sum rule), 4 runs (97 to 100 atoms): 966 to 3,239 s each on 16 vCPUs (AMD EPYC, Intel Xeon).", "r²SCAN+rVV10 force constants in VASP, 4 runs (97 to 100 atoms): 1,049 to 1,340 s each on 16 vCPUs (AMD EPYC, Intel Xeon).", "r²SCAN+rVV10 elastic constants in VASP, 6 runs (97 to 100 atoms): 1,376 to 2,372 s each on 16 vCPUs (AMD EPYC, Intel Xeon).", "HSE06 levels in VASP, 4 runs (97 to 100 atoms): 118 to 175 s each on 16 vCPUs (AMD EPYC, Intel Xeon).", "r²SCAN optical spectrum in VASP, 4 runs (97 to 100 atoms): 429 to 860 s each on 16 vCPUs (AMD EPYC, Intel Xeon)."]}